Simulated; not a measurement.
{"what": "Modifying a surface, as before an etch: added S, on bare Cu(111)", "coverage": "4 S atoms in the cell, which is 6.1 per nm², or 1/3 for each (1×1) cell of the unreconstructed face", "series": "The coverage changes, through 1, 3, 4, 6, 9 and 12 in the cell.", "method": "Plane-wave PAW DFT in our DFT code, with a smooth cutoff centred on 570 eV, a shifted 4×4 mesh, a dipole correction, and Gaussian smearing of 0.2 eV, extrapolated to zero. Slabs and gases were relaxed in r²SCAN+rVV10. RPBE and rev-vdW-DF2 are single points on the r²SCAN+rVV10 structures and lattice, and of those only rev-vdW-DF2 has dispersion. The cell keeps the untreated lattice, so a modified layer can be strained. Energies have no zero-point, thermal or spin–orbit terms, and none is a barrier. Each slab's energy had a search for lower electronic states, spin-polarised ones included. Each gas is the lowest of a few shapes, in each functional's own lowest spin, which needn't be the measured ground state.", "starting_surface": "Cu₆₀, over 65.9 Å². The slab was cut from the bulk crystal, with 5 atomic layers. The lowest 2 are held at the bulk's places.", "search": "Basin hopping with short anneals, on the learned potentials PET-MAD-XS and PET-MAD-S (1.6), which have no spin, tried 7,971 structures, with the added atoms on the surface, in its bonds and beneath it. From the lowest, 400 more were tried on another learned potential. The lowest structures on like materials and with other added elements were also tried here, first on a learned potential. The surface's own atoms could move, but none was added or lost. A structure didn't count if a molecule had come off, if two like added atoms had bonded, if one lay among the held atoms, or if it stood over 6 Å above the starting top. DFT calculated 22 of them and relaxed 5, with PET-MAD-S choosing the optimiser's steps. DFT ranked them without spin, apart from the few that had a search for lower states, and then tried 15 of the others again with spin. The lowest in this cell needn't be the real surface's form, nor one that it can reach.", "known_errors": "This kind's check against measurements passed for structures, and missed for energies and levels. In r²SCAN+rVV10, 25 bond lengths of adatoms on metals, Si and Ge were off by a mean 1.3% (0.03 Å), and the commonest site was right in all 30 layers, though for I on Ni(100) the lowest structure was a rebuilt one, and not the measured overlayer. It overbound H, O, Cl and I on metals by a mean 12% of the bond to the free atom (0.41 eV in 14 cases, against a mark of 8%), and by 28% in the four with a halogen. On those 14, rev-vdW-DF2 erred by 12% and RPBE by 5%. They take the lowest calculated coverage, which can be below the measured one. In r²SCAN+rVV10, eight changes of a work function, ionisation energy or electron affinity were off by a mean 38% (0.51 eV, against a mark of 25%), and 11 of 12 measured signs were right. The largest error was 87% (2.6 eV), for O on diamond, where the search found a rebuilt layer that the real surface needn't have. Against nine measured enthalpies of reactions among main-group gases, the bare electronic energies were off by a mean 2% (0.16 eV) in r²SCAN+rVV10, 8% in RPBE, 5% in rev-vdW-DF2 and 2% in HSE06. Against four of tungsten's fluorides, which also lack spin–orbit coupling, r²SCAN+rVV10 overbound by a mean 7% (0.9 eV). Removal energies haven't been checked against measurements, and aren't etch rates. They can jump by several eV between coverages, with how well the hole heals. Of about 1,600 whose remaining atoms another calculation also reached, a fifth were over 10% lower with the rest in its lowest known form. RPBE's removal energies can be far below the others'. In one test each on Si, TiN and HfO₂, relaxing the slabs in RPBE at its own volume raised them by 1, 5 and 19% (up to 0.65 eV), which closed under a fifth of that difference. A second search, twice as hard and from another seed, ended over 0.05 eV a cell above or below the first in 3 of 78 plain overlayers, and in 33 of 76 rebuilt layers. Those 33 differed by a median 3% of the mean reaction energy (0.04 eV), and four by over 10%. On the same structures and one k-point, VASP differed from our DFT code by a mean 0.7% in both 173 reaction energies (0.01 eV) and 100 removal energies (0.03 eV).", "lowest_structure_in_r²SCAN+rVV10": "The added atoms lie on the surface, and break none of its back bonds.", "reaction_energies_eV (negative is downhill)": [{"reaction": "1/2 S₂(g) → S(surface)", "mean_from_the_starting_surface": {"r²SCAN+rVV10": -2.2, "RPBE": -1.38, "rev-vdW-DF2": -1.91}, "methods_on_its_sign": "they agree", "mean_from_3_to_4_in_the_cell": {"r²SCAN+rVV10": -1.96, "RPBE": -1.08, "rev-vdW-DF2": -1.72}}, {"reaction": "S(g) → S(surface)", "mean_from_the_starting_surface": {"r²SCAN+rVV10": -4.62, "RPBE": -3.72, "rev-vdW-DF2": -4.38}, "methods_on_its_sign": "they agree"}, {"reaction": "H₂S(g) → S(surface) + H₂(g)", "mean_from_the_starting_surface": {"r²SCAN+rVV10": -1.38, "RPBE": -0.61, "rev-vdW-DF2": -1.15}, "methods_on_its_sign": "they agree"}], "taking_off_an_atom": {"about": "The energy to take one atom of the surface into the gas, alone or with ligands from within 5 Å. PET-MAD-S ranked up to 12 unlike atoms that have enough within that reach, mostly with only their own and the nearest others, and DFT relaxed what the easiest of those left behind. That had no further search, so each value is an upper bound on its reaction's energy in this cell. A lone atom was taken from a modified site. Bonds and moves are net changes, since a like atom can drop into the hole. Only these products were tried.", "from_this_surface": [{"leaves_as": "Cu(g)", "its_unpaired_electrons_in_r²SCAN+rVV10": 1, "energy_eV": {"r²SCAN+rVV10": 4.69, "RPBE": 3.44, "rev-vdW-DF2": 4.07}, "methods_on_the_sign": "they agree", "bonds_cut": {"Cu–Cu": 9, "Cu–S": 1}, "net_bonds_gained_by_the_rest": {"Cu–S": 4}, "atoms_tried": 1, "largest_move_of_the_rest_Å": 1.85}], "from_the_starting_surface": [{"leaves_as": "Cu(g)", "its_unpaired_electrons_in_r²SCAN+rVV10": 1, "energy_eV": {"r²SCAN+rVV10": 5.08, "RPBE": 3.77, "rev-vdW-DF2": 4.41}, "methods_on_the_sign": "they agree", "bonds_cut": {"Cu–Cu": 9}, "atoms_tried": 1, "largest_move_of_the_rest_Å": 0.04}]}, "the_modified_layer": {"about": "All in r²SCAN+rVV10, as means over each group. For the surface's own atoms, two numbers are the values before and after the modification. Bonds are judged by distance. A back bond joins two of the starting surface's atoms, other than H and terminal groups, and counts as broken once it's 25% longer or another atom has gone into it. ICOHP (more negative for a stronger covalent bond, and not a bond energy) and the bond order ICOBI come from our DFT code's own, still provisional projection, and compare only between bonds of the same elements. Bader's charges are left out where their basins are in doubt. Löwdin's depend on the projection, and show only trends.", "added_atoms": [{"atoms": "4 S, bonded to 3 Cu, in an fcc hollow", "height_over_those_Å": 1.6, "Bader_charge_e": -0.57, "Löwdin_charge_e": -0.63, "S–Cu": {"length_Å": 2.195, "ICOHP_eV": -2.41, "ICOBI": 0.36}}], "lowest_and_highest_added_atom_over_the_starting_top_Å": [1.62, 1.62], "mean_distance_to_the_nearest_like_added_atom_Å": {"S": 4.36}, "the_surface's_atoms": [{"atoms": "12 Cu, bonded to 1 S of the added atoms", "rise_Å": 0.02, "Bader_charge_e": [-0.03, 0.19], "change_of_Löwdin_charge_e": 0.24, "back_bonds_an_atom": {"before": 9.0, "kept": 9.0}, "kept_back_bonds": {"to": "Cu", "length_Å": [2.513, 2.518], "ICOHP_eV": [-0.86, -0.76], "ICOBI": [0.123, 0.103]}}], "broken_back_bonds_in_the_cell": 0}, "levels_eV": {"work_function_before_and_after": {"r²SCAN+rVV10": [4.95, 6.01], "RPBE": [4.66, 5.7], "rev-vdW-DF2": [5.06, 5.97]}, "its_change": {"r²SCAN+rVV10": 1.07, "RPBE": 1.04, "rev-vdW-DF2": 0.91}}, "other_structures": {"others_that_r²SCAN+rVV10_relaxed_to_within_0.01_to_0.2_eV_a_cell": 1, "some_with_other_sites_or_bonds (which needn't be the next lowest)": [{"r²SCAN+rVV10_energy_above_this_one_eV_a_cell": 0.06, "added_atoms": "4 S bonded to 3 Cu. Broken bonds of the surface's own: 12. New ones: 12."}, {"r²SCAN+rVV10_energy_above_this_one_eV_a_cell": 0.52, "added_atoms": "2 S bonded to 4 Cu; 1 S bonded to 3 Cu; 1 S bonded to 9 Cu. Broken bonds of the surface's own: 8. New ones: 2."}]}, "structure": {"about": "Relaxed in r²SCAN+rVV10, in Cartesian Å, and without its 36 deepest atoms.", "cell": [[8.721, 0.0, 0.0], [-4.36, 7.553, 0.0], [0.0, 0.0, 28.0]], "added": ["S 6.53 3.76 11.82", "S 2.17 3.76 11.82", "S 4.35 7.53 11.82", "S -0.01 7.53 11.82"], "others": ["Cu -0.68 3.77 10.22", "Cu 1.42 5.07 10.22", "Cu 3.68 3.77 10.22", "Cu 5.78 5.07 10.22", "Cu 3.60 1.29 10.22", "Cu -2.86 7.54 10.22", "Cu 7.96 1.29 10.22", "Cu 1.50 7.54 10.22", "Cu -0.76 6.24 10.21", "Cu 5.78 2.46 10.21", "Cu 3.60 6.24 10.21", "Cu 1.42 2.46 10.21", "Cu 0.71 3.77 8.16", "Cu 5.07 3.77 8.16", "Cu -1.47 7.54 8.16", "Cu 7.27 2.50 8.16", "Cu 0.73 6.28 8.16", "Cu 2.89 7.54 8.16", "Cu 2.91 2.50 8.16", "Cu 5.09 6.28 8.16", "Cu -1.46 5.03 8.16", "Cu 2.90 5.03 8.16", "Cu 0.72 1.25 8.16", "Cu 5.09 1.25 8.16"]}, "run_times": ["r²SCAN+rVV10 relaxation of the starting surface in our DFT code, with other functionals' single points (60 atoms): 831 s on 16 vCPUs (AMD EPYC).", "r²SCAN+rVV10 relaxations of a gas in our DFT code, with other functionals' single points, 5 runs (1 to 3 atoms): 29 to 671 s each on 8 vCPUs (AMD EPYC).", "relaxations with the treatment undone, on the learned potential PET-MAD-S (1.6): 22 s on 32 vCPUs (AMD EPYC 9755).", "r²SCAN+rVV10 relaxations of the surfaces that products leave behind, in our DFT code, with other functionals' single points, 2 runs (59 to 63 atoms): 465 to 1,214 s each on 32 vCPUs (AMD EPYC, Intel Xeon).", "basin hopping on the learned potentials PET-MAD-XS and PET-MAD-S (1.6), 2 runs (64 atoms): 471 to 915 s each on 16 vCPUs (AMD EPYC, Intel Xeon).", "random changes to structures, with no calculation, 2 runs: 6 to 7 s each on 4 vCPUs (Intel Xeon).", "relaxations with a learned potential, and not DFT, 4 runs (64 atoms): 1 to 19 s each on one shared H100.", "r²SCAN+rVV10 relaxations of a coverage's candidates in our DFT code, with other functionals' single points, 4 runs (64 atoms): 1,101 to 5,478 s each on 32 vCPUs (AMD EPYC, AMD EPYC 9755, Intel Xeon, Intel Xeon 6975P-C)."]}